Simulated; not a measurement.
{"material": "amorphous SiO₂/largely crystalline HfO₂ with an oxide layer of 75% Dy and 25% Ge", "family": "dipole layers between amorphous silica and largely crystalline hafnia", "design": {"dopant": "Ge", "codopant": "Dy", "share": 75}, "added_cations_1e14_per_cm2": {"Dy": 5.44, "Ge": 1.81}, "method": "Learned potentials made this structure. NEP89 quenched the two films, and PET-MAD relaxed them, and then, with every mass set to 25 u, melted the middle of the stack at 5000 K, held it at 3200 K for 4.5 ps, cooled it to 1400 K in 9 ps and then to 100 K, and relaxed it. r²SCAN in our DFT code at 500 eV (PAW, Γ point, dipole correction) then relaxed it for up to 12 steps, towards 0.12 eV/Å. Atoms tagged 0 stayed where the potentials put them, and those tagged 2 moved as one body. The undoped stacks' and crystalline oxides' values were calculated beforehand in our DFT code, with the same PAW files. A threshold shift is the vacuum step of a blank, which is the same stack with a layer of HfO₂, less this stack's. The learned potential is poor for open 4f shells, so it melted Y in place of Dy, and only the DFT relaxation tells the two apart. There Dy is trivalent, with its 4f electrons held in the core, so their levels are left out of the gap.", "check_against_measurements": "This method missed its check: for six elements, differences between mean shifts were 0.32 V off, where 0.25 was allowed and predicting no change gives 0.44. That supports a large change's direction, and not its size. The other quantities are unchecked. Measured with Dy alone, in other stacks: about −0.25 V from a 1 nm cap, of which an unknown share reached the interface (Van Elshocht et al., Journal of Vacuum Science and Technology B 27, 209, 2009). No measured shift was compared for Ge.", "limits": "There is no silicon channel, gate metal or fixed charge, and the layer was put at the interface by hand. The potentials have no explicit long-range electrostatics. PET-MAD's energies favour large dipoles more than r²SCAN's do, so it probably exaggerates differences between layers. The slab's free faces can set its gap. The melt's height is fixed by an assumed volume for each oxide, which the added thickness mostly repeats.", "note": "This is one small glass. Its step scatters from glass to glass by 0.6 to 1.2 V, depending on the layer, so only the mean of many is a prediction. A state's shares are as our DFT code divides it among the atoms, and another division would give other shares.", "caution": "Some of these results are doubtful; see the notes after them.", "zero_of_the_shifts": "The blank only adds HfO₂ to HfO₂, which should shift nothing, yet its vacuum step lies 0.26 ± 0.05 V from that of the stack with no layer, for an unknown cause. So the zero of these shifts is unsure by about that much, and those from the blank were mostly more negative than the measured ones.", "threshold_shift_of_all_cells_V": {"mean": -0.312, "standard_error": 0.073, "cells": 125, "mean_from_the_stack_with_no_layer": -0.043}, "r2SCAN": {"vacuum_step_hafnia_less_silica_eV": -2.031, "slab_gap_eV": 3.926, "highest_filled_state_shares": {"O": 0.94, "Si": 0.03, "Hf": 0.0, "Ge": 0.0, "Dy": 0.03}, "lowest_empty_state_shares": {"O": 0.5, "Si": 0.02, "Hf": 0.15, "Ge": 0.02, "Dy": 0.31}, "threshold_shift_V": 0.255, "largest_force_left_eV_per_angstrom": 0.098, "dopants": {"Dy": {"effective_coordination_number": 5.16, "oxygen_bond_angstrom": 2.241, "share_of_its_oxygens_on_Si": 0.44, "share_of_its_oxygens_on_Hf": 0.52}, "Ge": {"effective_coordination_number": 3.95, "oxygen_bond_angstrom": 1.756, "share_of_its_oxygens_on_Si": 0.5, "share_of_its_oxygens_on_Hf": 0.38}}, "Si_O_Si_bridges": 39, "oxygens_on_one_Si": 18, "O_O_bonds": 0}, "structure_from_the_learned_potentials": {"cell_angstrom": [10.5, 10.5, 30.0], "elements": "O O Si O Si Si Si O O O O Si O O O O O O O Si O Si O Si O Si Si O O Si O Si O O O O O Si O O Si O Si Si O O Si O O O O Si Si O O O Si O Si O O O O O O O O Si O Si Si O O O O O Hf O O Hf Hf Hf O O Hf O O O O O Hf O O Hf Hf Hf Hf O O O O O Hf O Hf O O O Hf O O O O O O O Hf Hf Hf Hf Hf O Hf Hf O O O O O O Hf O O Hf O O O Hf O O Hf O O O Ge O Dy Dy O O Dy O O O O O Ge O Dy Dy O O O Dy O", "tags": "101011100100100101101010100100100100001110111010000001001110011101100010112121111111211222211212121111211221211222221111112121111111211112211111111111111111111111111", "positions_angstrom": [[3.781, 1.565, 10.242], [4.858, 1.587, 7.828], [4.866, 6.695, 9.737], [4.294, 5.002, 6.906], [0.558, 3.768, 11.714], [3.34, 2.275, 11.636], [8.486, 1.488, 16.649], [9.667, 4.363, 6.31], [8.791, 8.791, 8.454], [2.014, 3.193, 11.465], [9.619, 6.216, 7.974], [8.195, 3.984, 6.931], [8.018, 5.288, 10.829], [8.882, 0.385, 5.359], [7.023, 5.058, 6.575], [0.555, 5.272, 12.534], [2.601, 3.229, 6.094], [3.134, 0.967, 12.602], [7.705, 2.716, 10.919], [2.325, 1.642, 6.195], [7.007, 2.224, 16.373], [7.65, 1.052, 6.205], [8.778, 10.463, 16.167], [9.894, 7.629, 8.71], [5.668, 7.726, 10.7], [5.708, 5.776, 7.163], [1.197, 8.036, 6.434], [7.715, 8.489, 14.95], [0.794, 8.129, 8.032], [0.125, 5.529, 6.88], [4.502, 8.289, 13.236], [8.999, 10.402, 8.459], [2.305, 1.253, 7.798], [4.039, 5.748, 10.812], [0.942, 1.291, 5.452], [7.701, 0.554, 7.757], [5.988, 5.991, 8.75], [3.509, 1.893, 8.705], [6.128, 9.88, 12.127], [1.702, 9.063, 12.63], [7.627, 5.759, 12.326], [0.524, 9.231, 5.582], [5.007, 8.768, 11.743], [2.518, 10.184, 11.734], [5.194, 3.663, 14.716], [8.339, 3.732, 8.528], [8.17, 8.988, 16.49], [3.242, 3.494, 8.714], [4.696, 9.592, 7.271], [5.389, 7.23, 6.501], [7.774, 2.646, 6.152], [4.857, 0.524, 6.57], [4.173, 8.086, 7.179], [10.133, 3.774, 10.412], [3.883, 7.493, 8.672], [3.593, 0.827, 5.586], [8.494, 3.862, 10.143], [1.422, 0.222, 10.718], [8.821, 8.217, 13.705], [1.544, 5.079, 7.54], [6.196, 0.616, 5.671], [9.714, 2.361, 16.177], [6.083, 5.577, 12.698], [10.156, 7.503, 10.275], [0.556, 6.672, 5.813], [9.022, 0.242, 10.06], [1.966, 5.228, 16.769], [10.387, 0.167, 5.939], [2.803, 8.039, 6.318], [2.924, 4.26, 7.31], [10.001, 4.58, 13.68], [10.269, 0.291, 7.549], [4.996, 2.714, 21.534], [8.45, 0.966, 21.832], [6.091, 4.532, 22.817], [5.277, 0.961, 18.562], [1.816, 6.278, 23.794], [5.037, 6.315, 21.171], [0.577, 0.933, 20.728], [1.424, 6.497, 20.242], [0.244, 6.585, 16.566], [6.175, 2.822, 18.487], [7.176, 4.623, 18.201], [8.482, 8.074, 21.812], [9.501, 1.03, 23.572], [4.574, 3.166, 17.282], [2.991, 1.079, 20.05], [6.089, 1.032, 22.824], [8.287, 2.78, 23.919], [3.146, 8.03, 23.755], [6.979, 6.284, 22.199], [7.43, 6.476, 20.039], [10.043, 9.873, 19.133], [1.816, 9.776, 23.798], [4.006, 8.028, 21.881], [6.979, 2.781, 22.199], [1.545, 2.648, 20.159], [8.285, 6.274, 23.914], [0.486, 8.282, 20.791], [5.101, 7.926, 18.797], [9.096, 7.892, 17.26], [1.126, 7.181, 18.316], [9.503, 4.53, 23.559], [10.01, 3.025, 19.832], [5.71, 5.936, 18.939], [3.142, 1.028, 23.745], [0.064, 2.772, 22.856], [2.237, 4.606, 20.234], [6.979, 9.782, 22.202], [8.476, 4.592, 21.769], [2.638, 6.369, 21.978], [8.284, 9.776, 23.925], [0.064, 6.277, 22.858], [0.063, 9.776, 22.867], [6.088, 8.032, 22.826], [0.776, 4.525, 24.632], [4.049, 4.485, 21.733], [4.02, 1.012, 21.898], [5.934, 9.671, 19.0], [8.791, 4.626, 19.505], [0.746, 3.534, 16.719], [2.424, 2.877, 15.769], [9.501, 8.03, 23.568], [9.212, 8.114, 19.869], [3.144, 4.532, 23.744], [2.551, 9.822, 18.03], [2.895, 7.979, 20.04], [2.647, 9.747, 21.918], [6.774, 1.203, 13.887], [1.879, 7.575, 15.727], [3.746, 4.462, 15.943], [5.124, 9.769, 21.086], [0.776, 1.03, 24.641], [9.195, 1.093, 19.954], [10.101, 7.499, 14.389], [3.423, 5.458, 13.76], [9.934, 6.176, 20.048], [1.815, 2.777, 23.792], [0.775, 8.024, 24.639], [7.616, 9.708, 20.094], [1.648, 9.824, 19.887], [9.984, 4.928, 17.741], [7.4, 2.766, 20.209], [2.606, 2.751, 21.959], [4.479, 5.009, 12.41], [8.037, 7.308, 12.609], [1.913, 7.172, 13.643], [3.115, 7.698, 17.584], [1.549, 2.394, 18.186], [8.457, 4.931, 13.47], [10.381, 9.361, 11.198], [4.586, 5.938, 17.183], [10.276, 3.083, 13.017], [3.731, 9.4, 10.992], [4.719, 0.766, 15.519], [9.037, 9.641, 12.937], [5.811, 2.11, 15.037], [0.046, 4.919, 15.139], [7.723, 0.872, 11.878], [3.316, 1.324, 17.318], [8.181, 1.48, 18.244], [6.742, 9.268, 17.178], [4.503, 3.273, 12.126], [5.777, 9.696, 14.346], [5.014, 4.244, 19.654]]}, "structure_after_r2SCAN": {"cell_angstrom": [10.5, 10.5, 30.0], "elements": "O O Si O Si Si Si O O O O Si O O O O O O O Si O Si O Si O Si Si O O Si O Si O O O O O Si O O Si O Si Si O O Si O O O O Si Si O O O Si O Si O O O O O O O O Si O Si Si O O O O O Hf O O Hf Hf Hf O O Hf O O O O O Hf O O Hf Hf Hf Hf O O O O O Hf O Hf O O O Hf O O O O O O O Hf Hf Hf Hf Hf O Hf Hf O O O O O O Hf O O Hf O O O Hf O O Hf O O O Ge O Dy Dy O O Dy O O O O O Ge O Dy Dy O O O Dy O", "tags": "101011100100100101101010100100100100001110111010000001001110011101100010112121111111211222211212121111211221211222221111112121111111211112211111111111111111111111111", "positions_angstrom": [[3.909, 1.618, 10.225], [4.858, 1.587, 7.828], [4.915, 6.754, 9.724], [4.294, 5.002, 6.906], [0.72, 3.895, 11.573], [3.477, 2.367, 11.593], [8.815, 1.758, 16.381], [9.667, 4.363, 6.31], [8.791, 8.791, 8.454], [2.173, 3.299, 11.389], [9.619, 6.216, 7.974], [8.195, 3.984, 6.931], [8.191, 5.394, 10.756], [8.882, 0.385, 5.359], [7.023, 5.058, 6.575], [0.727, 5.416, 12.347], [2.601, 3.229, 6.094], [3.247, 1.071, 12.569], [7.885, 2.829, 10.963], [2.325, 1.642, 6.195], [7.29, 2.426, 16.176], [7.65, 1.052, 6.205], [9.125, 10.707, 15.975], [9.894, 7.629, 8.71], [5.768, 7.799, 10.63], [5.708, 5.776, 7.163], [1.197, 8.036, 6.434], [7.979, 8.68, 14.832], [0.794, 8.129, 8.032], [0.125, 5.529, 6.88], [4.669, 8.396, 13.184], [8.999, 10.402, 8.459], [2.305, 1.253, 7.798], [4.111, 5.846, 10.844], [0.942, 1.291, 5.452], [7.701, 0.554, 7.757], [5.988, 5.991, 8.75], [3.509, 1.893, 8.705], [6.311, 9.951, 12.077], [1.865, 9.153, 12.494], [7.809, 5.887, 12.243], [0.524, 9.231, 5.582], [5.169, 8.866, 11.686], [2.68, 10.306, 11.646], [5.462, 3.814, 14.537], [8.339, 3.732, 8.528], [8.482, 9.256, 16.321], [3.242, 3.494, 8.714], [4.696, 9.592, 7.271], [5.389, 7.23, 6.501], [7.774, 2.646, 6.152], [4.857, 0.524, 6.57], [4.173, 8.086, 7.179], [10.277, 3.85, 10.285], [3.883, 7.493, 8.672], [3.593, 0.827, 5.586], [8.624, 3.943, 10.107], [1.594, 0.337, 10.613], [9.035, 8.353, 13.57], [1.544, 5.079, 7.54], [6.196, 0.616, 5.671], [9.975, 2.652, 15.786], [6.266, 5.693, 12.609], [10.214, 7.528, 10.264], [0.556, 6.672, 5.813], [9.123, 0.291, 10.024], [2.244, 5.419, 16.578], [10.387, 0.167, 5.939], [2.803, 8.039, 6.318], [2.924, 4.26, 7.31], [10.21, 4.747, 13.538], [10.269, 0.291, 7.549], [5.321, 3.006, 21.285], [8.763, 1.265, 21.594], [6.411, 4.826, 22.57], [5.616, 1.243, 18.383], [2.136, 6.572, 23.547], [5.352, 6.612, 20.941], [0.898, 1.223, 20.533], [1.721, 6.764, 20.037], [0.525, 6.8, 16.372], [6.505, 3.097, 18.239], [7.483, 4.908, 17.94], [8.794, 8.36, 21.573], [9.821, 1.324, 23.325], [4.875, 3.414, 17.103], [3.304, 1.385, 19.782], [6.409, 1.326, 22.578], [8.607, 3.074, 23.672], [3.465, 8.324, 23.508], [7.299, 6.578, 21.952], [7.741, 6.768, 19.796], [10.38, 10.156, 18.921], [2.136, 10.07, 23.551], [4.32, 8.312, 21.636], [7.299, 3.075, 21.952], [1.845, 2.946, 19.929], [8.605, 6.568, 23.667], [0.796, 8.552, 20.575], [5.402, 8.207, 18.55], [9.386, 8.159, 17.122], [1.425, 7.4, 18.106], [9.823, 4.824, 23.312], [10.332, 3.339, 19.703], [6.029, 6.217, 18.669], [3.461, 1.322, 23.498], [0.384, 3.066, 22.609], [2.576, 4.886, 19.989], [7.299, 10.076, 21.955], [8.785, 4.89, 21.534], [2.96, 6.649, 21.747], [8.604, 10.07, 23.678], [0.383, 6.572, 22.611], [0.383, 10.07, 22.62], [6.408, 8.326, 22.579], [1.096, 4.819, 24.385], [4.376, 4.776, 21.479], [4.335, 1.315, 21.648], [6.231, 9.946, 18.797], [9.102, 4.903, 19.258], [1.044, 3.729, 16.466], [2.733, 3.07, 15.592], [9.821, 8.324, 23.321], [9.531, 8.386, 19.627], [3.463, 4.826, 23.497], [2.851, 10.064, 17.836], [3.194, 8.238, 19.803], [2.962, 10.044, 21.671], [6.996, 1.271, 13.804], [2.143, 7.766, 15.537], [4.022, 4.692, 15.757], [5.433, 10.054, 20.853], [1.096, 1.324, 24.394], [9.538, 1.392, 19.729], [10.325, 7.648, 14.239], [3.641, 5.563, 13.703], [10.238, 6.449, 19.815], [2.135, 3.071, 23.545], [1.095, 8.318, 24.392], [7.93, 10.003, 19.856], [1.943, 10.104, 19.674], [10.276, 5.134, 17.531], [7.725, 3.056, 19.966], [2.932, 3.035, 21.72], [4.682, 5.066, 12.362], [8.193, 7.445, 12.523], [2.122, 7.269, 13.475], [3.391, 7.958, 17.387], [1.747, 2.588, 17.972], [8.66, 5.098, 13.401], [10.568, 9.434, 11.055], [4.873, 6.212, 16.94], [10.459, 3.243, 12.903], [3.912, 9.528, 10.935], [4.96, 0.929, 15.424], [9.271, 9.766, 12.805], [6.045, 2.256, 14.891], [0.367, 5.153, 14.934], [7.908, 0.94, 11.823], [3.605, 1.568, 17.18], [8.638, 1.848, 17.988], [7.051, 9.58, 16.979], [4.669, 3.344, 12.054], [5.975, 9.806, 14.293], [5.348, 4.552, 19.421]]}, "notes_on_the_results": {"known_limit": "Where our DFT code holds a lanthanide's 4f shell in the core, it uses pslibrary's PAW files with an added f projector. That projector was set by agreement with VASP, so a repeat in VASP isn't wholly independent. "}, "run_times": ["melt and quench of 2 cells with the learned potential PET-MAD, 64 runs (165 atoms): 2,456 to 5,057 s each on 4 vCPUs (AMD EPYC, Intel Xeon).", "r²SCAN relaxation in our DFT code, 128 runs (165 atoms): 150 to 1,393 s each on 16 vCPUs (AMD EPYC, Intel Xeon).", "HSE06 single point in our DFT code, 3 runs (165 atoms): 461 to 1,679 s each on 16 vCPUs (AMD EPYC, Intel Xeon)."]}